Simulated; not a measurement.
{"formula": "Li2UCl6", "space_group": "P-31c", "property": "refractive index and optical absorption", "method": {"name": "r²SCAN+rVV10 by independent particles, moved to HSE06's gap, without excitons, local fields, phonons or spin–orbit coupling", "program": "dft", "known_error": "In our test on PbTe, whose gap spin–orbit coupling nearly closes, this method falsely made it a solar cell of 28% efficiency."}, "notes": ["Spin–orbit coupling, which is left out, splits a partly filled f shell, and may change the gap and this spectrum markedly.", "The onsets share the error of HSE06's gap. We have no test on such magnets, and in our tests on four magnetic dioxides of actinides HSE06 missed the measured gap by 0.3 eV on average.", "Coordinates of k are in the reciprocal axes of the conventional cell.", "The remaining notes are on the crystal's structure and ground state.", "A partly filled 5f shell has several states in r²SCAN, and a calculation can end in one that is up to 0.1 eV per atom above the lowest, with another gap and another ranking of the magnetic orders. In our tests against measurement, r²SCAN bound uranium's fluorides and chlorides too strongly, by 0.06 to 0.24 eV per atom, and most at its highest valences.", "The ground state's moments on uranium are the spins alone, without the orbital moments that spin–orbit coupling brings. The real moments on uranium, and their order, may be quite different, or they may vanish.", "r²SCAN puts the filled 5f levels of uranium too high and the empty ones too low, so the real gap may be much wider than r²SCAN's, as it was by 1.5 to 2 eV in our tests of three dioxides.", "The ground state's two gaps alone don't show whether spin–orbit coupling has inverted the bands.", "With spin–orbit coupling a gap in r²SCAN+rVV10 is usually too narrow, unless the bands are inverted, so it needn't be nearer the real one than the gap without.", "r²SCAN+rVV10 can choose the wrong magnetic order, or give one to a crystal that really has none."], "caution": "Some of these results are doubtful; see the notes after them.", "structure": {"cell": {"a": 6.506, "c": 11.765}, "sites": [["Li", "2a", 0, 0, 0.25], ["Li", "2c", "1/3", "2/3", 0.25], ["U", "2d", "2/3", "1/3", 0.25], ["Cl", "12i", 0.0062, 0.3334, 0.129]], "relaxed_in": "r²SCAN+rVV10", "starting_structure": "a guess, made by putting other elements into another crystal's structure, and relaxing or resizing it with learned potentials"}, "values": {"refractive_index_at_long_wavelengths": 1.75, "electronic_permittivity": 3.06, "refractive_index_at_589_nm": 1.77, "refractive_index_at_589_nm_by_polarisation": {"across c": 1.79, "along c": 1.74}, "birefringence_at_long_wavelengths": 0.051, "birefringence_at_589_nm": 0.055, "abbe_number": 40, "onset_of_direct_absorption_at_1_per_μm_eV": 3.78, "onset_above_band_gap_eV": 0.58, "onset_of_direct_absorption_at_10_per_μm_eV": 5.56, "direct_absorption_at_589_nm_per_μm": 0, "efficiency_of_an_ideal_solar_cell_0.5_μm_thick_by_direct_absorption_percent": 0.6}, "ground_state": {"method": "r²SCAN+rVV10", "program": "dft", "energy_above_hull_meV_per_atom": 27, "magnetic_order": "ferromagnetic", "kind_of_order_is_decided_in_this_method": false}, "notes_on_the_results": {"notes": ["Spin–orbit coupling takes much of r²SCAN+rVV10's gap, so this spectrum, which lacks it, may be far from the real one.", "Every transition is moved up by 2.09 eV, which makes the least direct gap 3.20 eV, as in HSE06. That is also its band gap.", "The transition across r²SCAN+rVV10's least direct gap, at a point near k = (0.36, 0.29, 0.39), is forbidden or nearly so: its Kane energy 2|p|²/m is under 0.01 eV. No transition at that point up to 3.0 eV higher has a mean Kane energy of 1 eV.", "Direct absorption that is under 1 per μm, but can still matter in a thick piece, begins at the least direct gap of 3.20 eV.", "Some polarisation reaches 1 per μm at 3.77 eV, but from 3.84 to 5.46 eV none does, and only at 5.49 eV do they all. By axis, it is first reached at 3.77 eV across c and 5.49 eV along c. In between, the strongest absorption falls back to 0.00 per μm, at 3.99 eV.", "Up to 10 eV, the mean ε₂, smoothed by 0.1 eV, has peaks of 1.8 at 6.0 eV, 1.6 at 6.8 eV, 1.8 at 7.6 eV and 3.6 at 9.0 eV.", "Sunlight (AM1.5G) offers 1.1 mA/cm² above the band gap of 3.20 eV, of which a film 500 nm thick on a mirror, with no reflection at its front, absorbs 0.2. With only the radiative loss of a perfect absorber with that gap, a film's efficiency would be 0.6%. That is as uncertain as the absorption near the edge.", "The shift exceeds the gap that it corrects, so the strength of the absorption near the edge is uncertain. Where that absorption is strong, the index is uncertain too, even at long wavelengths. In a magnet one shift for all transitions is crude, and those within an ion's own shell, which colour many such crystals, are missing. Local fields would lower the index and the absorption most for light polarised perpendicular to its layers. In our tests on four layered semiconductors, that index less the one within the layers was 0.2 to 0.6 too high, so a large birefringence may be half the real one, and a small one many times too small or of the wrong sign. With uranium, spin–orbit coupling could lower the edge by anything from almost nothing to about 1.2 eV, and no value from this spectrum is corrected for that. If p, d or f levels of uranium form a band edge, spin–orbit coupling mixes them, which can brighten a weak or forbidden transition, though not one that parity forbids, and can shrink the spread between polarisations. r²SCAN+rVV10 misplaces the f levels of uranium, so the transitions from or to them are unreliable.", "A weaker band lies below the main absorption, and the onset at 1 per μm may be either's.", "The remaining notes are on the crystal's structure and ground state.", "Another structure of this formula, one from the Materials Project in space group P-31m, lies 8 meV per atom below the crystal.", "The magnetic order is undecided, since the lowest states are too close to rank with confidence."]}, "run_times": {"this_property": ["HSE06 single point with band energies (18 atoms, 32 k-points, bands at 2 k-points, spin-polarised): 2.8 min on 16 vCPUs (AMD EPYC).", "HSE06 single point with band energies (18 atoms, 32 k-points, bands at 2 k-points, spin-polarised): 9.8 min on 32 vCPUs (AMD EPYC).", "PBEsol+U single point, 2 runs (18 atoms, 12 k-points, spin-polarised): 19 to 25 s each on 4 vCPUs (Intel Xeon).", "PBEsol+U search for the lowest filling of the orbitals (18 atoms, 12 k-points, spin-polarised, light settings): 5.4 min on 4 vCPUs (Intel Xeon).", "r²SCAN+rVV10 single point with independent-particle optics, 2 runs (18 atoms, 144 k-points, spin-polarised): 84 s (1 k-point for the optics, 51 empty bands) and 8.2 min (104 empty bands, k·p interpolation between the k-points) on 16 vCPUs (Intel Xeon).", "Together these used 8.9 vCPU-hours."]}}